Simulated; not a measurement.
{"formula": "Ni7CuZn4", "space_group": "P-1", "property": "Bader charges", "method": {"name": "r²SCAN, with Bader's analysis of the density", "program": "our DFT code", "known_error": "In our tests on over 100 crystals, our DFT code's and VASP's mean charges of an element differed by 0.01 e in the median, and by about 0.3 e at most, in perchlorates, where our DFT code's match a calculation with all the electrons."}, "notes": ["Sites are numbered by element in the order of the structure's list, and are given only where an element's atoms differ by 0.05 e or more.", "A Bader charge is not an oxidation state: in a salt it's usually smaller, and in an alloy it also counts how the atoms share the space.", "Our own script averages the atoms' charges, and gives any maximum of the density on a bond between two like atoms of a non-metal or metalloid to those atoms.", "Electrons between the atoms, as in an electride, count as an atom's unless the density has a maximum there."], "caution": "The crystal's structure or ground state is in some doubt; see the notes after the results.", "values": {"mean_charges_e": {"Ni": -0.14, "Cu": -0.01, "Zn": 0.25}, "charges_of_unlike_sites_e": {"Ni1": -0.11, "Ni2": -0.17, "Ni3": -0.17, "Ni4": -0.1}, "mean_basin_volumes_Å3": {"Ni": 11.5, "Cu": 11.0, "Zn": 11.0}}, "structure": {"cell": {"a": 4.38, "b": 5.016, "c": 6.639, "alpha": 78.89, "beta": 71.33, "gamma": 89.72}, "sites": [["Ni", "1a", 0, 0, 0], ["Ni", "2i", 0.1718, 0.4169, 0.3305], ["Ni", "2i", 0.3303, 0.834, 0.6683], ["Ni", "2i", 0.4976, 0.7486, 0.9967], ["Cu", "1c", 0, 0.5, 0], ["Zn", "2i", 0.1733, 0.9217, 0.329], ["Zn", "2i", 0.3276, 0.3364, 0.6701]], "relaxed_in": "r²SCAN", "starting_structure": "a calculated one from the Alexandria database"}, "ground_state": {"method": "r²SCAN", "program": "our DFT code", "energy_above_hull_meV_per_atom": 64, "magnetic_order": "ferromagnetic", "kind_of_order_is_decided_in_this_method": false}, "notes_on_the_results": {"notes": ["The remaining notes are on the crystal's structure and ground state.", "The magnetic order is undecided, since the lowest states are too close to rank with confidence. DFT often gives a metal weak moments that the real one lacks, so this one's may not be real."]}, "run_times": {"this_property": ["Our DFT code, r²SCAN single point with Bader charges (12 atoms, 768 k-points, spin-polarised): 8.9 min on 16 vCPUs (Intel Xeon)."]}}